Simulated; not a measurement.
{"material": "amorphous SiO₂/largely crystalline HfO₂ with an oxide layer of 75% Sn and 25% Ca", "family": "dipole layers between amorphous silica and largely crystalline hafnia", "design": {"dopant": "Ca", "codopant": "Sn", "share": 75}, "added_cations_1e14_per_cm2": {"Ca": 1.81, "Sn": 5.44}, "method": "Learned potentials made this structure. NEP89 quenched the two films, and PET-MAD relaxed them, and then, with every mass set to 25 u, melted the middle of the stack at 5000 K, held it at 3200 K for 4.5 ps, cooled it to 1400 K in 9 ps and then to 100 K, and relaxed it. r²SCAN at 500 eV (PAW, Γ point, dipole correction) then relaxed it for up to 12 steps, towards 0.12 eV/Å. Atoms tagged 0 stayed where the potentials put them, and those tagged 2 moved as one body. The undoped stacks' and crystalline oxides' values were calculated beforehand in the DFT code, with the same PAW files. A threshold shift is the vacuum step of a blank, which is the same stack with a layer of HfO₂, less this stack's.", "check_against_measurements": "This method missed its check: for six elements, differences between mean shifts were 0.32 V off, where 0.25 was allowed and predicting no change gives 0.44. That supports a large change's direction, and not its size. The other quantities are unchecked. No measured shift was compared for Ca. No measured shift was compared for Sn.", "limits": "There is no silicon channel, gate metal or fixed charge, and the layer was put at the interface by hand. The potentials have no explicit long-range electrostatics. PET-MAD's energies favour large dipoles more than r²SCAN's do, so it probably exaggerates differences between layers. The slab's free faces can set its gap. The melt's height is fixed by an assumed volume for each oxide, which the added thickness mostly repeats.", "note": "This is one small glass. Its step scatters from glass to glass by 0.6 to 1.2 V, depending on the layer, so only the mean of many is a prediction. A state's shares are as the DFT code divides it among the atoms, and another division would give other shares.", "zero_of_the_shifts": "The blank only adds HfO₂ to HfO₂, which should shift nothing, yet its vacuum step lies 0.26 ± 0.05 V from that of the stack with no layer, for an unknown cause. So the zero of these shifts is unsure by about that much, and those from the blank were mostly more negative than the measured ones. This layer's mean shift is negative from the blank and positive from the stack with no layer, so the calculation doesn't show which way it moves a threshold.", "threshold_shift_of_all_cells_V": {"mean": -0.205, "standard_error": 0.081, "cells": 120, "mean_from_the_stack_with_no_layer": 0.043}, "r2SCAN": {"vacuum_step_hafnia_less_silica_eV": -0.795, "slab_gap_eV": 2.523, "highest_filled_state_shares": {"Si": 0.0, "O": 0.97, "Hf": 0.01, "Ca": 0.0, "Sn": 0.01}, "lowest_empty_state_shares": {"Si": 0.04, "O": 0.58, "Hf": 0.03, "Ca": 0.01, "Sn": 0.34}, "threshold_shift_V": -0.899, "largest_force_left_eV_per_angstrom": 0.106, "dopants": {"Ca": {"effective_coordination_number": 4.67, "oxygen_bond_angstrom": 2.338, "share_of_its_oxygens_on_Si": 0.7, "share_of_its_oxygens_on_Hf": 0.3}, "Sn": {"effective_coordination_number": 5.26, "oxygen_bond_angstrom": 2.059, "share_of_its_oxygens_on_Si": 0.42, "share_of_its_oxygens_on_Hf": 0.42}}, "Si_O_Si_bridges": 41, "oxygens_on_one_Si": 14, "O_O_bonds": 0}, "structure_from_the_learned_potentials": {"cell_angstrom": [10.5, 10.5, 29.0], "elements": "Si O O O O O Si O O O O O Si Si O Si O O O Si O O O Si O Si Si Si O O Si Si O Si Si Si O O O Si Si O Si O O Si O O O O O Si O Si O O O O Si O Si O Si O O O O O O O O O O O O O O O Hf Hf O O O O O Hf Hf Hf Hf O O O O O O O Hf O Hf Hf O Hf O Hf Hf O O O O O Hf O O O O O O Hf O O O Hf O O Hf Hf O Hf O O Hf O Hf Hf O Hf O O O O O O Hf Hf Ca O O O O Ca Sn O Sn O O O O O O O O Sn Sn O Sn Sn", "tags": "1101111100111111100001001000011101100010000010000010101010100010111001111112221212212121112122112122222122211121121221121211111222122122111222111111111111111111111111", "positions_angstrom": [[9.757, 2.753, 11.251], [2.511, 5.971, 10.51], [5.498, 1.942, 7.691], [6.44, 3.736, 15.766], [1.761, 3.183, 14.441], [3.549, 8.212, 9.693], [2.589, 6.99, 9.237], [9.14, 0.272, 18.359], [8.62, 5.064, 6.592], [3.021, 6.167, 7.898], [4.584, 5.459, 15.263], [8.248, 2.164, 11.362], [4.996, 8.179, 10.487], [7.131, 1.884, 12.503], [3.64, 7.095, 18.11], [1.253, 9.615, 14.611], [7.512, 5.461, 11.894], [2.45, 4.68, 5.689], [6.457, 4.384, 7.92], [3.416, 8.642, 6.153], [3.221, 0.674, 7.331], [8.238, 5.803, 9.187], [1.993, 8.897, 6.948], [6.089, 3.212, 6.869], [0.214, 2.41, 12.515], [8.752, 9.887, 7.214], [2.376, 6.126, 6.383], [6.188, 8.374, 7.704], [5.011, 3.895, 5.866], [3.905, 1.77, 9.85], [3.826, 5.624, 11.474], [4.177, 2.494, 11.294], [9.232, 0.253, 5.914], [8.661, 5.624, 10.756], [1.608, 2.029, 13.269], [0.744, 7.982, 7.475], [3.233, 3.182, 7.684], [9.786, 8.64, 7.386], [1.088, 7.578, 9.021], [7.53, 5.58, 7.708], [8.826, 3.444, 6.493], [0.48, 1.343, 7.532], [0.002, 1.269, 5.972], [3.533, 9.895, 5.122], [10.174, 9.814, 14.77], [3.462, 3.5, 6.085], [7.404, 2.807, 6.021], [4.726, 8.61, 7.086], [8.807, 0.345, 8.533], [3.287, 2.171, 5.178], [10.229, 5.834, 13.966], [3.953, 1.818, 8.233], [4.116, 9.906, 17.911], [2.821, 0.724, 5.725], [4.267, 4.118, 11.185], [9.991, 2.781, 5.565], [7.29, 0.416, 13.168], [9.069, 2.975, 8.035], [7.835, 2.973, 15.258], [6.768, 6.92, 7.285], [9.789, 1.638, 8.592], [0.836, 6.633, 6.545], [6.138, 5.397, 15.76], [7.237, 9.408, 7.04], [5.133, 9.228, 11.674], [10.426, 1.928, 10.025], [2.926, 2.237, 12.3], [3.229, 7.18, 5.472], [1.272, 0.677, 5.211], [9.43, 6.93, 11.418], [9.715, 4.341, 10.9], [6.106, 8.445, 9.325], [4.495, 0.67, 14.15], [6.194, 8.595, 19.566], [8.988, 1.926, 20.27], [10.051, 5.379, 23.829], [1.994, 5.385, 23.868], [7.562, 3.637, 22.06], [2.3, 5.501, 18.201], [0.846, 0.129, 23.448], [6.223, 1.786, 20.109], [10.088, 3.628, 21.871], [1.995, 8.878, 23.868], [6.366, 6.025, 17.221], [4.796, 5.391, 23.81], [7.913, 9.055, 18.429], [3.426, 8.884, 22.333], [10.249, 3.707, 19.764], [10.26, 7.173, 19.729], [3.565, 3.819, 18.25], [4.797, 1.89, 23.811], [0.941, 5.343, 19.709], [10.088, 7.131, 21.872], [4.837, 7.136, 21.851], [1.077, 7.261, 18.118], [4.406, 8.391, 14.599], [8.679, 5.386, 22.356], [7.676, 8.497, 13.648], [8.678, 1.887, 22.355], [0.846, 7.131, 23.45], [7.564, 7.138, 22.06], [6.087, 0.139, 23.443], [4.796, 8.888, 23.807], [0.011, 0.241, 19.776], [0.848, 3.63, 23.45], [2.308, 0.131, 22.05], [4.836, 3.634, 21.855], [9.151, 3.842, 15.55], [3.488, 1.667, 16.543], [0.975, 8.918, 19.968], [6.088, 3.638, 23.443], [6.149, 5.459, 19.925], [6.445, 3.486, 18.339], [7.236, 5.388, 23.873], [8.944, 5.344, 20.292], [2.31, 3.634, 22.053], [10.051, 8.887, 23.827], [2.346, 8.856, 18.437], [7.481, 2.934, 13.668], [1.998, 1.88, 23.868], [7.177, 5.998, 14.739], [6.088, 7.138, 23.44], [3.605, 5.415, 20.193], [9.006, 8.932, 20.211], [4.876, 7.065, 19.741], [3.176, 6.899, 14.698], [3.737, 1.724, 19.852], [3.427, 1.883, 22.336], [7.238, 1.89, 23.878], [7.56, 0.14, 22.061], [5.004, 3.573, 19.717], [7.236, 8.89, 23.874], [3.426, 5.386, 22.335], [5.133, 0.02, 19.637], [2.308, 7.134, 22.048], [8.678, 8.889, 22.354], [1.951, 5.825, 15.975], [1.115, 3.786, 17.385], [8.678, 7.036, 18.482], [4.835, 0.137, 21.854], [10.056, 1.88, 23.824], [10.086, 0.127, 21.869], [7.631, 5.255, 18.594], [7.687, 1.863, 18.658], [4.224, 2.987, 14.941], [1.677, 0.514, 13.816], [1.019, 2.157, 19.727], [8.907, 3.643, 18.299], [3.155, 5.927, 12.927], [0.939, 6.758, 12.245], [5.743, 9.572, 13.532], [1.664, 8.221, 13.81], [8.369, 6.609, 13.357], [5.012, 6.645, 11.08], [8.425, 8.752, 16.608], [6.212, 9.869, 15.522], [1.53, 0.231, 18.299], [2.243, 9.421, 15.965], [3.65, 8.868, 20.17], [5.617, 2.053, 11.899], [6.607, 0.193, 18.226], [2.415, 2.085, 18.192], [0.498, 4.485, 15.439], [7.996, 1.51, 15.952], [8.23, 10.023, 15.165], [4.184, 10.319, 15.947]]}, "structure_after_r2SCAN": {"cell_angstrom": [10.5, 10.5, 29.0], "elements": "Si O O O O O Si O O O O O Si Si O Si O O O Si O O O Si O Si Si Si O O Si Si O Si Si Si O O O Si Si O Si O O Si O O O O O Si O Si O O O O Si O Si O Si O O O O O O O O O O O O O O O Hf Hf O O O O O Hf Hf Hf Hf O O O O O O O Hf O Hf Hf O Hf O Hf Hf O O O O O Hf O O O O O O Hf O O O Hf O O Hf Hf O Hf O O Hf O Hf Hf O Hf O O O O O O Hf Hf Ca O O O O Ca Sn O Sn O O O O O O O O Sn Sn O Sn Sn", "tags": "1101111100111111100001001000011101100010000010000010101010100010111001111112221212212121112122112122222122211121121221121211111222122122111222111111111111111111111111", "positions_angstrom": [[9.693, 2.683, 11.223], [2.474, 5.908, 10.467], [5.498, 1.942, 7.691], [6.276, 3.621, 15.524], [1.619, 3.044, 14.398], [3.511, 8.183, 9.668], [2.556, 6.961, 9.233], [8.938, 0.043, 18.099], [8.62, 5.064, 6.592], [3.021, 6.167, 7.898], [4.361, 5.296, 15.167], [8.186, 2.072, 11.225], [4.952, 8.123, 10.45], [7.1, 1.796, 12.406], [3.446, 6.892, 17.842], [1.137, 9.466, 14.458], [7.431, 5.349, 11.791], [2.45, 4.68, 5.689], [6.457, 4.384, 7.92], [3.416, 8.642, 6.153], [3.221, 0.674, 7.331], [8.267, 5.783, 9.15], [1.993, 8.897, 6.948], [6.089, 3.212, 6.869], [0.096, 2.278, 12.505], [8.752, 9.887, 7.214], [2.376, 6.126, 6.383], [6.188, 8.374, 7.704], [5.011, 3.895, 5.866], [3.875, 1.735, 9.841], [3.774, 5.576, 11.457], [4.118, 2.443, 11.296], [9.232, 0.253, 5.914], [8.615, 5.551, 10.718], [1.512, 1.903, 13.217], [0.744, 7.982, 7.475], [3.233, 3.182, 7.684], [9.786, 8.64, 7.386], [1.06, 7.552, 9.015], [7.53, 5.58, 7.708], [8.826, 3.444, 6.493], [0.48, 1.343, 7.532], [0.002, 1.269, 5.972], [3.533, 9.895, 5.122], [10.07, 9.745, 14.592], [3.462, 3.5, 6.085], [7.404, 2.807, 6.021], [4.726, 8.61, 7.086], [8.807, 0.345, 8.533], [3.287, 2.171, 5.178], [10.072, 5.708, 13.874], [3.953, 1.818, 8.233], [3.932, 9.677, 17.723], [2.821, 0.724, 5.725], [4.201, 4.062, 11.188], [9.991, 2.781, 5.565], [7.233, 0.335, 13.084], [9.069, 2.975, 8.035], [7.724, 2.894, 15.144], [6.768, 6.92, 7.285], [9.789, 1.638, 8.592], [0.836, 6.633, 6.545], [5.938, 5.276, 15.561], [7.237, 9.408, 7.04], [5.056, 9.184, 11.622], [10.443, 1.91, 10.014], [2.842, 2.171, 12.269], [3.229, 7.18, 5.472], [1.272, 0.677, 5.211], [9.337, 6.868, 11.391], [9.687, 4.278, 10.898], [6.087, 8.413, 9.322], [4.395, 0.514, 14.028], [5.989, 8.359, 19.328], [8.765, 1.691, 20.018], [9.813, 5.149, 23.582], [1.756, 5.155, 23.621], [7.324, 3.407, 21.813], [2.116, 5.283, 18.072], [0.608, -0.1, 23.202], [6.004, 1.584, 19.847], [9.85, 3.399, 21.624], [1.757, 8.648, 23.621], [6.222, 5.896, 17.01], [4.557, 5.161, 23.563], [7.712, 8.814, 18.176], [3.188, 8.654, 22.087], [10.04, 3.483, 19.533], [10.047, 6.953, 19.503], [3.38, 3.578, 18.008], [4.559, 1.66, 23.565], [0.711, 5.13, 19.538], [9.85, 6.901, 21.625], [4.599, 6.906, 21.604], [0.88, 7.024, 17.925], [4.322, 8.275, 14.572], [8.441, 5.157, 22.109], [7.58, 8.41, 13.518], [8.44, 1.657, 22.109], [0.608, 6.902, 23.204], [7.326, 6.909, 21.814], [5.849, -0.091, 23.196], [4.558, 8.658, 23.561], [-0.222, 0.02, 19.541], [0.609, 3.4, 23.204], [2.07, -0.099, 21.803], [4.598, 3.404, 21.608], [8.944, 3.87, 15.502], [3.278, 1.421, 16.379], [0.744, 8.705, 19.729], [5.85, 3.408, 23.196], [5.912, 5.221, 19.684], [6.231, 3.269, 18.067], [6.998, 5.159, 23.626], [8.709, 5.11, 20.051], [2.072, 3.404, 21.806], [9.813, 8.657, 23.581], [2.126, 8.644, 18.205], [7.58, 2.831, 13.534], [1.76, 1.65, 23.621], [6.834, 5.934, 14.446], [5.85, 6.908, 23.193], [3.354, 5.219, 19.924], [8.773, 8.719, 19.957], [4.664, 6.858, 19.493], [3.023, 6.815, 14.68], [3.514, 1.492, 19.638], [3.189, 1.653, 22.089], [7.0, 1.66, 23.631], [7.322, -0.09, 21.815], [4.819, 3.337, 19.472], [6.998, 8.66, 23.627], [3.188, 5.156, 22.089], [4.941, -0.21, 19.428], [2.069, 6.904, 21.802], [8.44, 8.659, 22.107], [1.764, 5.666, 15.836], [0.896, 3.603, 17.26], [8.481, 6.808, 18.248], [4.597, -0.093, 21.608], [9.818, 1.651, 23.577], [9.848, -0.103, 21.622], [7.424, 5.028, 18.381], [7.491, 1.64, 18.389], [4.037, 2.866, 14.926], [1.625, 0.375, 13.72], [0.803, 1.926, 19.525], [8.693, 3.419, 18.079], [3.067, 5.883, 12.882], [0.846, 6.58, 12.157], [5.685, 9.469, 13.459], [1.541, 8.093, 13.639], [8.244, 6.518, 13.271], [4.96, 6.591, 11.044], [8.368, 8.543, 16.375], [6.15, 9.794, 15.424], [1.305, 0.02, 18.068], [2.094, 9.16, 15.813], [3.428, 8.63, 19.934], [5.563, 2.006, 11.887], [6.412, -0.046, 18.016], [2.206, 1.859, 18.012], [0.327, 4.361, 15.332], [7.89, 1.444, 15.871], [8.149, 9.932, 15.043], [4.06, 10.122, 15.79]]}, "run_times": ["melt and quench of 2 cells with the learned potential PET-MAD, 64 runs (166 atoms): 2,030 to 5,473 s each on 4 vCPUs (AMD EPYC, Intel Xeon).", "r²SCAN relaxation, 126 runs (166 atoms): 122 to 878 s each on 16 vCPUs (AMD EPYC, Intel Xeon).", "HSE06 single point, 4 runs (166 atoms): 543 to 712 s each on 16 vCPUs (AMD EPYC, Intel Xeon)."]}